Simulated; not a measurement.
{"formula": "BaLaON", "space_group": "Pca2_1", "property": "Raman spectrum", "method": {"name": "harmonic modes at Γ, from force constants, Born charges and Raman tensors by perturbation theory in r²SCAN, with Placzek's formula for a powder's areas at 532 nm and 300 K, off resonance", "program": "The DFT code, with our own scripts for the modes, their symmetries and their areas", "known_error": "In our tests on 40 insulators, half of 110 measured Raman lines were met within 1.4%, and nine in ten within 7%; the line of largest area was the one that is measured strongest in 8 of 10 crystals (whose spectra we took from memory), and no efficiency was set against a measured one."}, "notes": ["Strongest means of largest area. Widths aren't calculated, and a narrow line may stand taller.", "Only a few kinds of bond are examined in naming a mode's motion, so it may also stretch others.", "Stability away from Γ wasn't calculated.", "The remaining notes are on the crystal's structure and ground state.", "The gap in r²SCAN is typically 20 to 30% too narrow, by our tests."], "caution": "Some of these results are doubtful; see the notes after them.", "structure": {"cell": {"a": 7.524, "b": 8.709, "c": 5.713}, "sites": [["Ba", "4a", 0.084, 0.1315, 0], ["La", "4a", 0.0858, 0.6177, -0.0078], ["O", "4a", 0.068, 0.1403, 0.5288], ["N", "4a", 0.095, 0.6073, 0.5669]], "relaxed_in": "r²SCAN", "starting_structure": "a calculated one from the Open Quantum Materials Database"}, "values": {"lines_allowed_by_symmetry": 45, "strongest_line_cm-1": 292, "strongest_line_percent_of_area": 20, "strongest_line_efficiency_1e-9_per_cm_per_sr": 580, "total_efficiency_1e-9_per_cm_per_sr": 3000, "lines": [{"frequency_cm-1": 38, "symmetry": "B1", "area_percent_of_strongest": null, "kinetic_energy_and_motion": "Ba 57%, La 32%"}, {"frequency_cm-1": 69, "symmetry": "A2", "area_percent_of_strongest": "<1", "kinetic_energy_and_motion": "Ba 66%, La 24%"}, {"frequency_cm-1": 73, "symmetry": "B1", "area_percent_of_strongest": 3, "kinetic_energy_and_motion": "La 51%, Ba 40%"}, {"frequency_cm-1": 82, "symmetry": "B2", "area_percent_of_strongest": "<1", "kinetic_energy_and_motion": "Ba 83%"}, {"frequency_cm-1": 82, "symmetry": "A1", "area_percent_of_strongest": 4, "kinetic_energy_and_motion": "Ba 61%, La 32%"}, {"frequency_cm-1": 83, "symmetry": "A2", "area_percent_of_strongest": "<1", "kinetic_energy_and_motion": "Ba 63%, La 29%"}, {"frequency_cm-1": 87, "symmetry": "A1", "area_percent_of_strongest": 6, "kinetic_energy_and_motion": "Ba 65%, La 29%"}, {"frequency_cm-1": 89, "symmetry": "A2", "area_percent_of_strongest": "<1", "kinetic_energy_and_motion": "Ba 75%, La 21%"}, {"frequency_cm-1": 108, "symmetry": "A1", "area_percent_of_strongest": 32, "kinetic_energy_and_motion": "Ba 89%"}, {"frequency_cm-1": 114, "symmetry": "B2", "area_percent_of_strongest": "<1", "kinetic_energy_and_motion": "Ba 76%, La 20%"}, {"frequency_cm-1": 115, "symmetry": "B1", "area_percent_of_strongest": "<1", "kinetic_energy_and_motion": "Ba 92%"}, {"frequency_cm-1": 129, "symmetry": "A1", "area_percent_of_strongest": 21, "kinetic_energy_and_motion": "La 80%"}, {"frequency_cm-1": 130, "symmetry": "A2", "area_percent_of_strongest": "<1", "kinetic_energy_and_motion": "La 63%, Ba 27%"}, {"frequency_cm-1": 133, "symmetry": "B2", "area_percent_of_strongest": "<1", "kinetic_energy_and_motion": "La 72%, Ba 22%"}, {"frequency_cm-1": 138, "symmetry": "A2", "area_percent_of_strongest": "<1", "kinetic_energy_and_motion": "La 57%, Ba 40%"}, {"frequency_cm-1": 139, "symmetry": "B2", "area_percent_of_strongest": "<1", "kinetic_energy_and_motion": "Ba 61%, La 35%"}, {"frequency_cm-1": 141, "symmetry": "B1", "area_percent_of_strongest": "<1", "kinetic_energy_and_motion": "Ba 48%, La 48%"}, {"frequency_cm-1": 149, "symmetry": "A2", "area_percent_of_strongest": 2, "kinetic_energy_and_motion": "La 73%, Ba 21%"}, {"frequency_cm-1": 155, "symmetry": "A1", "area_percent_of_strongest": 30, "kinetic_energy_and_motion": "La 81%"}, {"frequency_cm-1": 162, "symmetry": "A1", "area_percent_of_strongest": 5, "kinetic_energy_and_motion": "O 91%"}, {"frequency_cm-1": 164, "symmetry": "B1", "area_percent_of_strongest": "<1", "kinetic_energy_and_motion": "O 55%, La 39%"}, {"frequency_cm-1": 166, "symmetry": "B2", "area_percent_of_strongest": "<1", "kinetic_energy_and_motion": "La 60%, O 30%"}, {"frequency_cm-1": 169, "symmetry": "A2", "area_percent_of_strongest": "<1", "kinetic_energy_and_motion": "O 86%"}, {"frequency_cm-1": 174, "symmetry": "B2", "area_percent_of_strongest": "<1", "kinetic_energy_and_motion": "O 63%, La 36%"}, {"frequency_cm-1": 185, "symmetry": "B1", "area_percent_of_strongest": "<1", "kinetic_energy_and_motion": "La 54%, O 42%"}, {"frequency_cm-1": 230, "symmetry": "A1", "area_percent_of_strongest": 7, "kinetic_energy_and_motion": "O 79%"}, {"frequency_cm-1": 234, "symmetry": "B1", "area_percent_of_strongest": 9, "kinetic_energy_and_motion": "O 84%"}, {"frequency_cm-1": 238, "symmetry": "B2", "area_percent_of_strongest": 2, "kinetic_energy_and_motion": "N 60%, O 34%; stretches La–N"}, {"frequency_cm-1": 245, "symmetry": "A2", "area_percent_of_strongest": 8, "kinetic_energy_and_motion": "N 50%, O 41%"}, {"frequency_cm-1": 260, "symmetry": "A1", "area_percent_of_strongest": 34, "kinetic_energy_and_motion": "N 57%, O 35%"}, {"frequency_cm-1": 261, "symmetry": "A2", "area_percent_of_strongest": 7, "kinetic_energy_and_motion": "N 65%, O 30%; stretches La–N"}, {"frequency_cm-1": 267, "symmetry": "B2", "area_percent_of_strongest": 2, "kinetic_energy_and_motion": "N 66%, O 32%; stretches La–N"}, {"frequency_cm-1": 270, "symmetry": "A1", "area_percent_of_strongest": 33, "kinetic_energy_and_motion": "N 79%, O 16%; stretches La–N"}, {"frequency_cm-1": 271, "symmetry": "B1", "area_percent_of_strongest": 9, "kinetic_energy_and_motion": "O 45%, N 42%; stretches La–O and La–N"}, {"frequency_cm-1": 292, "symmetry": "A2", "area_percent_of_strongest": 100, "kinetic_energy_and_motion": "O 61%, N 30%; stretches La–O"}, {"frequency_cm-1": 295, "symmetry": "B2", "area_percent_of_strongest": 9, "kinetic_energy_and_motion": "O 82%; stretches La–O"}, {"frequency_cm-1": 306, "symmetry": "A1", "area_percent_of_strongest": 74, "kinetic_energy_and_motion": "N 89%; stretches La–N"}, {"frequency_cm-1": 306, "symmetry": "B1", "area_percent_of_strongest": 12, "kinetic_energy_and_motion": "N 77%, O 22%; stretches La–N"}, {"frequency_cm-1": 324, "symmetry": "B1", "area_percent_of_strongest": 20, "kinetic_energy_and_motion": "N 81%; stretches La–N"}, {"frequency_cm-1": 357, "symmetry": "A2", "area_percent_of_strongest": 8, "kinetic_energy_and_motion": "N 54%, O 45%"}, {"frequency_cm-1": 386, "symmetry": "B2", "area_percent_of_strongest": 3, "kinetic_energy_and_motion": "N 63%, O 33%"}, {"frequency_cm-1": 430, "symmetry": "B1", "area_percent_of_strongest": "<1", "kinetic_energy_and_motion": "N 75%, O 25%; stretches La–N"}, {"frequency_cm-1": 434, "symmetry": "A1", "area_percent_of_strongest": 60, "kinetic_energy_and_motion": "O 50%, N 47%; stretches La–O"}, {"frequency_cm-1": 499, "symmetry": "A2", "area_percent_of_strongest": "<1", "kinetic_energy_and_motion": "N 89%; stretches La–N"}, {"frequency_cm-1": 510, "symmetry": "B2", "area_percent_of_strongest": 2, "kinetic_energy_and_motion": "N 88%; stretches La–N"}], "optical_modes_by_where_symmetry_allows_them": {"Raman": "12A2", "Raman and infrared": "11A1 + 11B1 + 11B2"}, "mean_electronic_permittivity": 4.94}, "ground_state": {"method": "r²SCAN", "program": "dft", "energy_above_hull_meV_per_atom": 52, "magnetic_order": "none"}, "notes_on_the_results": {"notes": ["Its lines under 50 cm⁻¹ aren't counted among the strongest, in the shares or in the efficiencies. They lie close to the laser's own line, and their areas go nearly as the inverse square of an unsure frequency. As calculated, and in percent of the strongest line above 50 cm⁻¹, the area is under 1 at 38 cm⁻¹.", "The line at 306 cm⁻¹ is 74% as strong as the strongest, so the calculation's error could make them change places.", "In the vibration at 292 cm⁻¹, with the largest move of an atom taken as 0.1 Å, the first-order changes of length include −0.10 to +0.10 Å for La–O (2.41 Å long), −0.08 to +0.08 Å for La–N (2.42 to 2.44 Å long), −0.09 to +0.09 Å for Ba–O (2.62 to 3.02 Å long, and changing most at 2.63) and −0.05 to +0.05 Å for Ba–N (2.67 Å long).", "With a least direct gap of only 1.49 eV in r²SCAN, the Raman strengths are rough, and in our test a gap of 1.2 eV gave ZnO the wrong strongest line. They grow fast as a gap narrows, so any error in the gap shows in them, and a laser of 2.33 eV that is near the real gap, or above it, gives other strengths, by resonance.", "Polar modes are given at their transverse frequencies, with only the Raman area that is scattered within about 15 cm⁻¹ of those. Their longitudinal and oblique waves scatter at other frequencies, up to 525 cm⁻¹, and are left out of the lines, the total and the shares."]}, "run_times": {"this_property": ["r²SCAN DFPT Γ-point phonons, permittivity and Born charges with their ground state (16 atoms, 60 k-points, further k-points of its own for the field's response): 1.8 min on 16 vCPUs (AMD EPYC).", "r²SCAN DFPT Raman tensors and χ⁽²⁾ with their ground state (16 atoms, 36 k-points, 175-point k-mesh for the density and further k-points of its own for the field's response): 3.5 min on 16 vCPUs (AMD EPYC).", "Together these used 84 vCPU-minutes."]}}